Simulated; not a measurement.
{"formula": "AcON", "space_group": "C2/m", "property": "band gap", "method": {"name": "HSE06, without phonons or spin–orbit coupling, but for the values that name the coupling", "program": "dft", "known_error": "We have no test on such magnets, and in our tests on 44 magnetic insulators of 3d metals HSE06 missed the measured gap by 0.7 eV on average."}, "notes": ["Whether the gap is direct is judged in the zone of the magnetic cell, which is twice as large as the crystal's primitive cell and folds its bands.", "That is with the moments along c, and is only an estimate, since a magnet's band edges may be other states in the two methods.", "The remaining notes are on the crystal's structure and ground state.", "r²SCAN can choose the wrong magnetic order, or give one to a crystal that really has none."], "values": {"band_gap_eV": 1.96, "gap_type": "indirect", "least_direct_gap_eV": 2.0, "band_gap_with_spin_orbit_eV": 1.96, "sizes_of_the_largest_moments_within_atomic_spheres_μB": {"N": 0.28}}, "structure": {"cell": {"a": 7.164, "b": 4.16, "c": 7.054, "beta": 84.43}, "sites": [["Ac", "4i", 0.1488, 0, 0.728], ["O", "4i", 0.1822, 0, 0.3743], ["N", "4i", 0.0643, 0.5, 0.0537]], "relaxed_in": "r²SCAN", "starting_structure": "a calculated one from the Alexandria database"}, "ground_state": {"method": "r²SCAN", "program": "dft", "energy_above_hull_meV_per_atom": 0, "band_gap_eV": 0.97, "band_gap_with_spin_orbit_eV": 0.97, "magnetic_order": "antiferromagnetic"}, "notes_on_the_results": {"notes": ["Spin–orbit coupling doesn't change the gap in r²SCAN on this structure, and so is taken not to change HSE06's."]}, "run_times": {"this_property": ["HSE06 single point with band energies (12 atoms, 36 k-points, bands at 2 k-points, spin-polarised): 43 s on 32 vCPUs (Intel Xeon)."]}}